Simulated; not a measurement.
{"formula": "SrCo2V2O8", "space_group": "I4_1cd", "property": "magnetic ground state among collinear orders", "method": {"name": "r²SCAN+U (U = 2.3 eV on Co and 1 eV on V)", "program": "dft", "known_error": "On oxides and halides with a U in our tests, it told rightly whether a magnet has a net moment or is an antiferromagnet in 158 of 184, missed measured ordered moments by 0.3 μB on average, and gave an order to 10 of 11 that really have none. Its competing phases and elements may have used one too. Put on one zero, their energies agreed within 0.13 meV per atom in nine of ten, but about one magnetic run in fifty ended in another state."}, "notes": ["The moments are spins alone, and a site's is that within a sphere whose radius is about 0.4 of its atom's shortest bond.", "In our tests on oxides, the gap in r²SCAN with a U missed measured ones by 0.5 eV on average, and was about as often too wide as too narrow."], "caution": "Some of these results are doubtful; see the notes after them.", "structure": {"cell": {"a": 12.256, "c": 8.457}, "sites": [["Sr", "8a", 0, 0, 0], ["Co", "16b", 0.1666, 0.1702, 0.2883], ["V", "16b", 0.0796, 0.2616, 0.9178], ["O", "16b", 0.0007, 0.173, 0.3197], ["O", "16b", 0.0035, 0.3554, 0.5076], ["O", "16b", 0.1559, 0.1831, 0.048], ["O", "16b", 0.1594, 0.332, 0.782]], "relaxed_in": "r²SCAN+U (U = 2.3 eV on Co and 1 eV on V)", "starting_structure": "a calculated one from the Materials Project"}, "values": {"magnetic_order": "antiferromagnetic", "kind_of_order_is_decided_in_this_method": true, "net_moment_μB_per_formula_unit": 0.0, "site_moments_μB": {"Co": [2.58, -2.58]}, "list_of_orders": [{"order": "the ground state's order (spins opposed in all of the Co–Co pairs at 2.91 Å and none at 5.05 Å)", "energy_meV_per_magnetic_atom": -13.6}, {"order": "spins opposed in all of the Co–Co pairs at 2.91 Å and half at 5.05 Å", "energy_meV_per_magnetic_atom": -13.5}, {"order": "spins opposed in all of the Co–Co pairs at 2.91 Å and all at 5.05 Å", "energy_meV_per_magnetic_atom": -13.3}, {"order": "spins opposed in 3/4 of the Co–Co pairs at 2.91 Å and 1/4 at 5.05 Å", "energy_meV_per_magnetic_atom": -9.7}, {"order": "parallel spins", "energy_meV_per_magnetic_atom": 0}]}, "ground_state": {"method": "r²SCAN+U", "program": "dft", "energy_above_hull_meV_per_atom": 0}, "notes_on_the_results": {"notes": ["By their coarse meshes of k-points, the list's energies can be several meV off.", "Spins are opposed in all of the Co–Co pairs at 2.91 Å.", "This is the lowest state found from 32 collinear starts. The list's distances and energies, per Co, are from rougher runs with fewer k-points, on the structure relaxed from parallel spins. With the full k-points, and relaxed only where that promised a gain, this state lies 13.6 meV per Co below parallel spins. Relaxing this order promised next to no gain, so its structure is the one to which the parallel start relaxed. The list leaves out further states, from −9.6 up.", "The electrons with a U may settle in several states, and this is the lowest that a search found in this cell."]}}